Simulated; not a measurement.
{"formula": "PrSBr", "space_group": "P2_1/c", "property": "effective masses", "method": {"name": "r²SCAN+rVV10 without spin–orbit coupling or phonons, as the bare bands' conductivity masses, averaged over each edge's carriers at 300 K", "program": "Our DFT code and BoltzTraP2 26.3.1", "known_error": "We have no test with 4f electrons in the core, and in our tests against HSE06 with spin–orbit coupling, r²SCAN's mean masses were 8% off for the electrons of 12 semiconductors and 13% off for the holes of nine, which were mostly too light."}, "notes": ["A carrier's mass is the harmonic mean over directions.", "The distance to the next band is the least at one k-point, among the states within 0.1 eV of the edge.", "Real 4f levels, which are left out, can lie within the gap, and then take the place of a band edge.", "Coordinates of k are in the reciprocal axes of the conventional cell.", "The remaining notes are on the crystal's structure and ground state.", "Pr is calculated as trivalent, with its 4f electrons held in the core, so their moment and levels are left out. Its PAW file is pslibrary's, regenerated with an added f projector that was set by agreement with VASP.", "The gap in r²SCAN+rVV10 is usually too narrow, but the 4f levels that are left out, above all Pr's and Tb's, can really lie inside a wide gap, and make the real one narrower still."], "values": {"electron_mass_mₑ": 1.0, "electron_masses_by_direction_mₑ": {"at 3° from c": 0.46, "along b": 2.0, "at 3° from the normal to the bc plane": 3.8}, "electron_density_of_states_mass_mₑ": 1.3, "effective_density_of_conduction_states_at_300_K_per_cm3": 3.9e+19, "conduction_bottom_at": "Γ", "distance_to_the_next_conduction_band_eV": 0.08, "hole_mass_mₑ": 1.1, "hole_masses_by_direction_mₑ": {"along c": 0.4, "along b": 5.1, "normal to the bc plane": 30}, "hole_density_of_states_mass_mₑ": 5.7, "effective_density_of_valence_states_at_300_K_per_cm3": 3.4e+20, "valence_top_at": "near k = (0.47, 0.33, 0)", "distance_to_the_next_valence_band_eV": 0.0}, "structure": {"cell": {"a": 7.009, "b": 7.139, "c": 6.967, "beta": 99.04}, "sites": [["Pr", "4e", 0.1833, 0.0353, 0.2884], ["S", "4e", 0.054, 0.7406, 0.5074], ["Br", "4e", 0.4124, 0.1105, 0.7168]], "relaxed_in": "r²SCAN+rVV10", "starting_structure": "a calculated one from the Materials Project"}, "ground_state": {"method": "r²SCAN+rVV10", "program": "our DFT code", "energy_above_hull_meV_per_atom": 0, "magnetic_order_without_4f_moments": "none"}, "run_times": {"this_property": ["Our DFT code, r²SCAN+rVV10 single point with band energies, 6 runs (12 atoms, 36 k-points): from 9 s (bands at 52 k-points) to 37 s (bands at 320 k-points) on 16 vCPUs (Intel Xeon), summing to 1.9 min.", "Our DFT code, r²SCAN+rVV10 single point with band energies (12 atoms, 36 k-points, bands at 1 k-point): 12 s on 4 vCPUs (Intel Xeon).", "BoltzTraP2, band interpolation and Boltzmann transport (12 atoms, 5 bands, 826 irreducible k-points): 23 s on 4 vCPUs (AMD EPYC).", "Together these used 32 vCPU-minutes."]}}